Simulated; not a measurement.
{"formula": "MoRh2Zn", "space_group": "P4/mmm", "property": "Bader charges", "method": {"name": "r²SCAN, with Bader's analysis of the density", "program": "our DFT code", "known_error": "In our tests on over 100 crystals, our DFT code's and VASP's mean charges of an element differed by 0.01 e in the median, and by about 0.3 e at most, in perchlorates, where our DFT code's match a calculation with all the electrons."}, "notes": ["A Bader charge is not an oxidation state: in a salt it's usually smaller, and in an alloy it also counts how the atoms share the space.", "Our own script averages the atoms' charges, and gives any maximum of the density on a bond between two like atoms of a non-metal or metalloid to those atoms.", "Electrons between the atoms, as in an electride, count as an atom's unless the density has a maximum there."], "structure": {"cell": {"a": 2.808, "c": 7.069}, "sites": [["Mo", "1a", 0, 0, 0], ["Rh", "2h", 0.5, 0.5, 0.2568], ["Zn", "1b", 0, 0, 0.5]], "relaxed_in": "r²SCAN", "starting_structure": "a calculated one from the Alexandria database"}, "values": {"mean_charges_e": {"Mo": 0.81, "Rh": -0.59, "Zn": 0.37}, "mean_basin_volumes_Å3": {"Mo": 13.1, "Rh": 15.9, "Zn": 10.9}}, "ground_state": {"method": "r²SCAN", "program": "our DFT code", "energy_above_hull_meV_per_atom": 0, "magnetic_order": "none"}, "run_times": {"this_property": ["Our DFT code, r²SCAN single point with Bader charges (4 atoms, 3,888 k-points): 26 s on 4 vCPUs (AMD EPYC)."]}}